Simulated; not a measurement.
{"formula": "HfZrAu", "space_group": "I4mm", "property": "surface energy and work function", "of": {"face": "(0 0 1)", "terminations": ["half a plane of Au, with Zr at 1.99 Å beneath it as cut", "half a plane of Au, with Hf at 1.77 Å beneath it as cut"]}, "method": {"name": "r²SCAN on a slab", "program": "dft", "known_error": "In our r²SCAN tests, work functions were 0.2 eV too low on average and up to 0.7 (37 faces of 16 crystals), and five elements' mean surface energies within 21% of measurement; compounds' are untested."}, "notes": ["The surface stress is rough: in our test on one face of a metal, it went from 0.8 to 1.9 N/m with the mesh and the thickness.", "The cut leaves half of one plane on each side, and a face that ends in a whole plane can have very different values.", "The cut breaks 18.8 Au–Au (3.26 Å), 18.8 Hf–Au (2.91 Å), 18.8 Zr–Au (3.05 Å) and 9.4 Hf–Zr (3.76 Å) bonds per nm², for the two new faces together.", "The slab's two sides differ, so its energy and stress are their means, and any pair of numbers is in the order of the terminations.", "The slab is bare and stoichiometric. A learned potential (PET-OMat) chose its cut and starting positions, from which r²SCAN relaxed it, with its middle held. A reconstruction may have been missed, and no other thickness was tried.", "The values leave out spin–orbit coupling."], "structure": {"cell": {"a": 3.265, "c": 11.677}, "sites": [["Hf", "2a", 0, 0, 0], ["Zr", "2a", 0, 0, 0.3218], ["Au", "2a", 0, 0, 0.6512]], "relaxed_in": "r²SCAN", "starting_structure": "a calculated one from the Open Quantum Materials Database", "slab": {"atoms": 18, "thickness_A": 17.5, "surface_cell": {"a": 4.62, "b": 4.62, "gamma": 90.0}}}, "values": {"mean_surface_energy_J_per_m2": 1.56, "work_function_eV": [4.4, 4.6], "mean_tensile_surface_stress_averaged_over_directions_N_per_m": 2.3, "outer_atoms_move_out_from_slab_middle_A": [{"Au": -0.28}, {"Au": -0.12}]}, "ground_state": {"method": "r²SCAN", "program": "dft", "energy_above_hull_meV_per_atom": 0, "magnetic_order": "none"}, "notes_on_the_results": {"notes": ["Another cut of this face gives 1.61 J/m², as the mean of its two sides."]}, "run_times": {"this_property": ["The learned potential PET-OMat, first guess at the structure, which DFT may not use (3 atoms): 7 s on 4 vCPUs (AMD EPYC).", "The learned potential PET-OMat, screening and relaxations of candidate slabs, 3 runs (at most 112 atoms): from 26 s (1 face) to 91 s (13 faces) on 16 vCPUs (AMD EPYC), summing to 2.5 min.", "r²SCAN relaxation in a fixed cell, 5 runs (cell with vacuum): from 60 s (9 atoms, 144 k-points, 3 steps) to 8.6 min (18 atoms, 60 k-points, 7 steps) on 16 vCPUs, summing to 25 min.", "r²SCAN single point, 4 runs: from 82 s (9 atoms, 289 k-points, cell with vacuum) to 3.0 min (3 atoms, 3,213 k-points) on 4 vCPUs (Intel Xeon), summing to 8.8 min.", "r²SCAN single point, 5 runs: from 47 s (6 atoms, 12×12×12 k-mesh) to 2.8 min (18 atoms, 119 k-points, cell with vacuum) on 16 vCPUs (AMD EPYC), summing to 10 min.", "Together these used 11 vCPU-hours.", "These runs were for 5 cuts of its faces together."]}}